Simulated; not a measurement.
{"formula": "SeO2", "space_group": "Cc", "property": "piezoelectric response", "method": {"name": "r²SCAN+rVV10, from the Berry phases and stresses of strained cells, the Born charges and the vibrations at Γ, at 0 K, with the response to a field in r²SCAN", "program": "dft", "known_error": "In our tests of r²SCAN on three crystals like wurtzite, d₃₃ was 2 to 20% from the measured one, and a soft crystal's coefficients, or those whose electrons' and atoms' parts largely cancel, can be much further off."}, "notes": ["The coefficients are the independent ones of one domain, in Voigt's notation, with x along a and y in the plane of a and b. e is for a held strain, and d for a free crystal. Both change sign in the inverted crystal.", "The remaining notes are on the crystal's structure and ground state.", "The gap in r²SCAN+rVV10 is typically 20 to 30% too narrow, by our tests."], "caution": "The crystal's structure or ground state is in some doubt; see the notes after the results.", "values": {"largest_longitudinal_e_C_per_m2": null, "largest_longitudinal_d_pC_per_N": null, "largest_shear_d_pC_per_N": null, "size_of_hydrostatic_d_pC_per_N": null, "largest_longitudinal_g_mV_m_per_N": null, "largest_thickness_coupling_k2_percent": null, "largest_shear_thickness_coupling_k2_percent": null, "largest_clamped_film_e31f_C_per_m2": null, "largest_harvesting_figure_GPa": null, "e_C_per_m2": null, "d_pC_per_N": null}, "structure": {"cell": {"a": 7.86, "b": 13.473, "c": 4.002, "beta": 118.87}, "sites": [["Se", "4a", 0, 0.143, 0], ["Se", "4a", 0.0481, 0.3786, 0.2075], ["O", "4a", -0.0029, 0.255, 0.2801], ["O", "4a", 0.2513, 0.346, 0.1241], ["O", "4a", 0.3918, 0.0973, 0.2674], ["O", "4a", 0.4857, 0.4327, 0.7954]], "relaxed_in": "r²SCAN+rVV10", "starting_structure": "a calculated one from the Alexandria database"}, "ground_state": {"method": "r²SCAN+rVV10", "program": "dft", "energy_above_hull_meV_per_atom": 59, "magnetic_order": "none"}, "notes_on_the_results": {"notes": ["No reliable coefficients were found. With the atoms free, the lowest eigenvalue of the elastic constants, which counts a shear's constant twice, is −13.4 GPa, and still −5.3 GPa with the vibrations and strains stiffened by their likely error, so in this method the structure is mechanically unstable. The lowest eigenvalue belongs to a strain in the proportions ε₄ = 0.5, ε₆ = 1, with x along a and y in the plane of a and b. What the strained cells gave in r²SCAN+rVV10 follows. Those numbers are for a cell that is held in this shape, and don't count as results. Elastic constants, with the atoms free and no field: C₁₁ = 43.8, C₁₂ = 7.3, C₁₃ = 11.2, C₂₂ = 36.7, C₂₃ = 12.1, C₃₃ = 23.9, C₄₄ = 10.9, C₅₅ = 22.8, C₆₆ = −1.7, C₁₅ = 13.6, C₂₅ = −9.2, C₃₅ = 1.9 and C₄₆ = −9.4 GPa. Piezoelectric stress coefficients, with x along a and y in the plane of a and b: e₁₁ = −0.52, e₁₂ = −0.03, e₁₃ = −0.07, e₁₅ = −0.37, e₂₄ = 0.31, e₂₆ = 0.12, e₃₁ = −0.42, e₃₂ = 0.17, e₃₃ = −0.14 and e₃₅ = −0.19 C/m².", "The remaining notes are on the crystal's structure and ground state.", "The crystal lies 59 meV per atom above another structure of this formula, a measured one (COD 9008418) in space group P4_2/mbc."]}, "run_times": {"this_property": ["r²SCAN+rVV10 finite-difference Γ-point phonons with their ground state (12 atoms, 54 k-points): 93 s on 16 vCPUs (Intel Xeon).", "r²SCAN DFPT permittivity and Born charges with their ground state (12 atoms, 54 k-points, further k-points of its own for the field's response): 12 s on 16 vCPUs (AMD EPYC).", "r²SCAN+rVV10 single point with Berry-phase polarisation, 9 runs (12 atoms, 6×6×6 k-mesh): 8 to 26 s each on 16 vCPUs, summing to 2.2 min.", "Together these used 63 vCPU-minutes."]}}